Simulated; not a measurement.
{"formula": "ZrNiIrIn", "space_group": "F-43m", "property": "Bader charges", "method": {"name": "r²SCAN, with Bader's analysis of the density", "program": "our DFT code", "known_error": "In our tests on over 100 crystals, our DFT code's and VASP's mean charges of an element differed by 0.01 e in the median, and by about 0.3 e at most, in perchlorates, where our DFT code's match a calculation with all the electrons."}, "notes": ["A Bader charge is not an oxidation state: in a salt it's usually smaller, and in an alloy it also counts how the atoms share the space.", "Our own script averages the atoms' charges, and gives any maximum of the density on a bond between two like atoms of a non-metal or metalloid to those atoms.", "Electrons between the atoms, as in an electride, count as an atom's unless the density has a maximum there.", "The values leave out spin–orbit coupling."], "caution": "The crystal's structure or ground state is in some doubt; see the notes after the results.", "structure": {"cell": {"a": 6.417}, "sites": [["Zr", "4a", 0, 0, 0], ["Ni", "4c", 0.25, 0.25, 0.25], ["Ir", "4d", 0.75, 0.75, 0.75], ["In", "4b", 0.5, 0.5, 0.5]], "relaxed_in": "r²SCAN", "starting_structure": "a calculated one from the Alexandria database"}, "values": {"mean_charges_e": {"Zr": 1.67, "Ni": -0.37, "Ir": -1.72, "In": 0.42}, "mean_basin_volumes_Å3": {"Zr": 12.9, "Ni": 14.3, "Ir": 22.9, "In": 15.9}}, "ground_state": {"method": "r²SCAN", "program": "our DFT code", "energy_above_hull_meV_per_atom": 29, "magnetic_order": "antiferromagnetic"}, "notes_on_the_results": {"notes": ["The remaining notes are on the crystal's structure and ground state.", "Only some starts reach its moments, and DFT often gives such a metal moments that the real one lacks, so this one's may not be real.", "Spin–orbit coupling takes the ground state's density of states at the Fermi level from 0.16 to 0.20 per eV per atom."]}, "run_times": {"this_property": ["Our DFT code, r²SCAN single point with Bader charges (8 atoms, 864 k-points, spin-polarised): 33 s on 16 vCPUs (AMD EPYC)."]}}